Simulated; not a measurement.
{"film": "amorphous In–Zn oxide (In:Zn = 1:2)", "defect": "one added H", "method": "Plane-wave PAW DFT in VASP 6.6.1, with the potentials In_d, Ga_d_GW, Zn, O and H, at 450 eV, in a periodic amorphous cell of about 72 metal atoms, made self-consistent at the one k-point (¼, ¼, ¼). Each run begins with a rough one in PBEsol, which in a charged cell gives a BRMIX warning, as it starts from neutral atoms. Every run is a single point at a structure that r²SCAN relaxed in our DFT code, in a cell that a learned potential had quenched. A defect's structure is a minimum from a search about one site. It needn't be the lowest there, nor its charge the stable one. The cell has one defect for about 100 O, and a uniform background cancels any charge. Its O are matched to the perfect film's by the least movement, which also names any vacant site, and a distance from the defect is from the nearest of that site and its H. r²SCAN and LAK are meta-GGAs, and HSE06 is a screened hybrid. A quadrupole coupling, as NMR sees it, is C_Q = eQV_zz/h, where V_zz is the largest principal value in size of the electric field gradient at the nucleus, with the atoms at rest and no spin. η is that tensor's asymmetry, from 0 to 1, and near 1 the sign of C_Q means little. Q is 2.85783 for ²H, −25.58 for ¹⁷O, 772 for ¹¹⁵In, 107 for ⁷¹Ga and 122 for ⁶⁷Zn, in mb (Pyykkö, Mol. Phys. 116, 1328, 2018), the last good to 8%. The cores are frozen, so their polarisation is left out. The atoms described are any H, any hydroxyl's O, the nearest metal to any H on metal and, where electrons are trapped, the nearby metal or pair of metals whose spheres gain most s electrons in r²SCAN. Beside an H, those must also match the metals that hold the electrons in our DFT code. If that leaves no O or no metal, the most changed one is added, which is that within 4 Å whose 1s level the defect moves most, up or down. In, Ga and Zn count as bonded to O within 2.65, 2.35 and 2.5 Å, and to H within 2.45, 2.2 and 2.25, and H to O within 1.3.", "film's_making": "The film is modelled by 7 cubic, periodic and stoichiometric cells of 156 atoms, with no surface and no hydrogen of their own. A learned potential cooled each from a melt, at 10 K/ps from 1,900 to 700 K, at no pressure. 1 more of this film's cells was dropped for beginning to crystallise. r²SCAN relaxed the cells to zero pressure, though a cube keeps a shear stress of about 1 GPa, and aged them: it put a vacancy (neutral, and +2) or a proton at each O, or a hydride beside each metal atom, relaxed, undid that and relaxed again, and kept any form that was over 0.04 eV lower with no O–O or metal–metal bond. A wider search can still find lower ones. A sputtered or ALD film isn't made so, and its structure may differ.", "known_errors": "Against PySCF's r²SCAN with all electrons in 11 small molecules, the gradients at In, Ga and Zn were on average 10 to 12% too small with the usual potentials, and 2 to 4% with semicore ones, which free the next s and p shells. With either they were about 4% too small at O, and 3% too large at H. In four cells of amorphous InGaZnO₄, semicore potentials raised In's by 10%, Ga's by 9% and Zn's by 4%. No value here is corrected for that. In five defects' cells with the usual potentials, a cutoff of 600 eV or four k-points moved an element's in r²SCAN by under 1% on average. No larger cell was tried, and no second code has repeated a film.", "lab_check": "Against seven measured couplings of Zn, Ga and O in crystalline oxides and hydroxides, r²SCAN's median miss was 20%, which misses our bar of 15%, LAK's 20% and HSE06's 18%. r²SCAN's were 20 to 26% too small at three Ga, 43% at the one Zn, and up to 17% too large at three O. With semicore potentials, which we tried afterwards, its median miss was 18%. We found none at In or H, or in a film.", "series": "Quadrupole couplings: added H atoms in amorphous In–Zn oxide (In:Zn = 1:2)", "cell": {"name": "cell 7, site 108", "atoms_with_no_defect": "In24 Zn48 O84", "side_Å": 12.44, "film's_density_g/cm³": 6.17}, "charge": "+1", "hydrogen_is": "a hydroxyl", "atoms_within_4_Å_of_the_defect_or_described_below,_by_their_numbers_in_this_cell,_xyz_in_Å": "H 156: 0.00 0.00 0.00; O 150: -0.71 -0.01 -0.69; O 89: 1.57 -0.12 0.76; Zn 41: 0.44 -0.60 -2.20; O 131: -0.59 -1.97 1.31; Zn 62: 1.51 1.87 0.66; Zn 27: -1.25 -2.08 -0.59; In 12: 0.59 -0.29 2.55; Zn 36: -2.64 0.44 -0.41; Zn 46: 2.32 -1.80 0.21; O 114: 1.41 -2.24 -1.50; O 90: -1.37 0.62 2.69; O 85: 0.24 3.15 -0.20; O 108: 1.52 0.93 -2.67; Zn 61: -2.25 -1.19 2.04; O 154: 1.07 1.98 2.55; O 109: -3.02 -1.30 -1.17; Zn 31: 0.78 2.72 -2.08; Zn 57: -1.74 3.29 -0.09; O 155: -3.55 0.12 1.31; O 102: -0.74 -1.47 -3.43; O 80: -3.06 2.21 -1.02; O 141: 3.21 2.24 -0.15", "about_this_form": ["The perfect film here is a lower form of the cell, to which the search for this defect led."], "nuclei": [{"nucleus": "²H of atom 156", "is": "a hydroxyl's H", "neighbours_(and_how_many_O_each_metal_has)": "nearest O at 0.987 and 1.75 Å; its O has Zn at 1.99 Å (4 O), Zn at 2.00 Å (4 O), Zn at 2.15 Å (4 O)", "C_Q_MHz": {"r²SCAN": 0.225, "LAK": 0.224, "HSE06": 0.226}, "η": {"r²SCAN": 0.04, "LAK": 0.04, "HSE06": 0.04}}, {"nucleus": "¹⁷O of atom 150", "is": "a hydroxyl's O", "neighbours_(and_how_many_O_each_metal_has)": "Zn at 1.99 Å (4 O), Zn at 2.00 Å (4 O), Zn at 2.15 Å (4 O); H at 0.987 Å", "from_the_defect_Å": 0.99, "in_the_perfect_film": "Zn at 1.93 Å (4 O), Zn at 1.94 Å (4 O), Zn at 2.01 Å (5 O), Zn at 2.46 Å (4 O)", "moved_from_there_Å": 0.48, "in_the_perfect_film_in_r²SCAN": {"C_Q_MHz": 4.59, "η": 0.08}, "C_Q_MHz": {"r²SCAN": 4.46, "LAK": -4.75, "HSE06": 4.54}, "η": {"r²SCAN": 1.0, "LAK": 0.89, "HSE06": 0.99}}, {"nucleus": "⁶⁷Zn of atom 36", "is": "the most changed metal within 4 Å", "neighbours": "O at 1.92, 1.94, 1.98 and 2.00 Å; nearest metal Zn at 2.88 Å", "from_the_defect_Å": 2.71, "in_the_perfect_film": "O at 1.94, 1.95, 1.97 and 2.03 Å; nearest metal Zn at 2.89 Å", "moved_from_there_Å": 0.27, "in_the_perfect_film_in_r²SCAN": {"C_Q_MHz": 19.9, "η": 0.16}, "C_Q_MHz": {"r²SCAN": 21.2, "LAK": 21.6, "HSE06": 21.6}, "η": {"r²SCAN": 0.76, "LAK": 0.75, "HSE06": 0.78}}], "other_atoms_within_4_Å": {"columns": "the atom (and its neighbours), its distance from the defect in Å, C_Q in MHz in the perfect film in r²SCAN, the same here in r²SCAN, LAK and HSE06, and η here in r²SCAN", "rows": ["O 89 (InZn2, was InZn3) 1.75 3.28 4.83 4.58 5.04 0.07", "Zn 41 (4 O) 2.32 17.3 -14.3 -14.7 -15.0 0.31", "O 131 (InZn3) 2.44 3.41 3.71 3.55 3.83 0.23", "Zn 62 (4 O, was 5 O) 2.49 23.6 22.5 23.0 22.9 0.44", "Zn 27 (4 O) 2.50 28.7 27.3 28.1 27.6 0.38", "In 12 (6 O) 2.64 -341 -318 -316 -338 0.17", "Zn 46 (4 O) 2.94 15.3 16.1 16.4 16.5 0.93", "O 114 (InZn3) 3.04 -2.04 -2.52 -2.48 -2.57 0.83", "O 90 (In2Zn2) 3.08 -1.78 1.80 -1.71 1.96 0.99", "O 85 (InZn3) 3.17 -2.63 -2.38 -2.24 -2.52 0.24", "O 108 (Zn4) 3.21 1.89 2.16 1.99 2.25 0.63", "Zn 61 (4 O, was 5 O) 3.26 20.0 22.1 22.7 22.5 0.20", "O 154 (In2Zn2, was In2Zn3) 3.40 2.62 -2.68 -2.48 -2.79 0.93", "O 109 (InZn3) 3.49 -2.51 -2.12 -1.94 -2.32 0.68", "Zn 31 (4 O) 3.51 18.9 17.4 17.9 17.6 0.68", "Zn 57 (4 O) 3.73 14.5 14.7 15.0 15.0 0.64", "O 155 (InZn3) 3.79 2.80 -2.64 -2.50 -2.79 0.94", "O 102 (InZn2) 3.80 4.49 4.32 4.04 4.48 0.42", "O 80 (InZn3) 3.91 1.40 1.63 1.50 1.70 0.23", "O 141 (Zn4) 3.92 1.98 1.25 1.18 1.26 0.78"]}, "run_times": ["r²SCAN ground state, with core levels and field gradients, in VASP, 2 runs (156 to 157 atoms): 447 to 519 s each on 16 vCPUs (AMD EPYC, Intel Xeon).", "LAK ground state, with core levels and field gradients, in VASP (157 atoms): 823 s on 16 vCPUs (AMD EPYC).", "HSE06 ground state, with core levels and field gradients, in VASP (157 atoms): 1,913 s on 16 vCPUs (Intel Xeon)."]}